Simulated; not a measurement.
{"series": "Core levels after adsorption of WF6 on the bare nonpolar faces of hexagonal semiconductors", "what_changes": "the compound", "about": "These values are gathered from the members' own records, and the series may have further members that aren't given here. A pair of members is compared in the methods that have both. The methods disagree on it if two put it in opposite orders, each by more than any stated margin, and it's otherwise too close to tell if one is within that margin. Signs are counted likewise. A percentage is null where the mean size is within the margin. Agreement between methods doesn't show that they're right.", "quantities": [{"quantity": "F 1s binding energy from the clean face's vacuum level, in eV", "methods_and_checks": ["Plane-wave PAW DFT in VASP 6.6.1, as the difference of total energies with and without a core hole, corrected on a surface for the hole's periodic images. Each functional takes the same structure, which r²SCAN+rVV10 in our DFT code relaxed, mostly from a learned potential's proposal. Each element's binding energies are tied to one measured line, so the functionals' agreement on their size shows little, and it's their changes between members that test them. The runs have a frozen core, and on our test molecules r²SCAN's 2p shifts of Al, Si, P and S were on average 6 to 7% larger than all-electron PySCF's, by up to 0.6 eV, and some metals' were off by as large a share or more. A small shift whose initial- and final-state parts nearly cancel can be off by a larger one. A member with unlike atoms of an element gives the sort that its note names. Unless the quantity names an element, that atom can be of another element from one member to the next, as the one that binds comes first. Outside metals each face has its own zero, its vacuum level, so a change of binding energy between faces includes that of their potentials, and spectra wouldn't show it as it stands. Members can differ in their site and coverage, and their own records have the known errors."], "members": [{"member": "bare AlN(10-10)", "note": "1s of F in WF6, bonded to W, and to Al of the surface; its own record has a doubt; its sort is unchecked against measurements. Its energy was slow to settle, probably as electrons drifted into a level that the hole pulls down, so every functional's value may include some or all of that transfer.", "r²SCAN": 691.06, "HSE06": 691.0, "PBEsol": 691.01}, {"member": "bare GaN(10-10)", "note": "1s of F in WF6, bonded to W, and to Ga of the surface; the mean of 1 at 690.03 and 1 at 690.52 in r²SCAN; its own record has a doubt; its sort is unchecked against measurements", "r²SCAN": 690.27, "HSE06": 690.24, "PBEsol": 690.24}], "agreement": {"margin": 0.1, "all methods": {"on_each_member's_sign": {"agree": 2, "disagree": 0}, "on_each_pair's_order": {"agree": 1, "disagree": 0}}, "HSE06 against r²SCAN": {"on_each_member's_sign": {"agree": 2, "disagree": 0}, "on_each_pair's_order": {"agree": 1, "disagree": 0}, "mean_difference": -0.045, "mean_absolute_difference_as_percent_of_the_mean_size": 0.0, "mean_absolute_difference_in_changes_between_members_as_percent_of_their_mean_size": 3.8}, "PBEsol against r²SCAN": {"on_each_member's_sign": {"agree": 2, "disagree": 0}, "on_each_pair's_order": {"agree": 1, "disagree": 0}, "mean_difference": -0.04, "mean_absolute_difference_as_percent_of_the_mean_size": 0.0, "mean_absolute_difference_in_changes_between_members_as_percent_of_their_mean_size": 2.5}}}, {"quantity": "shift from free WF6's F bonded to W, in eV", "methods_and_checks": ["Plane-wave PAW DFT in VASP 6.6.1, as the difference of total energies with and without a core hole, corrected on a surface for the hole's periodic images. Each functional takes the same structure, which r²SCAN+rVV10 in our DFT code relaxed, mostly from a learned potential's proposal. Each element's binding energies are tied to one measured line, so the functionals' agreement on their size shows little, and it's their changes between members that test them. The runs have a frozen core, and on our test molecules r²SCAN's 2p shifts of Al, Si, P and S were on average 6 to 7% larger than all-electron PySCF's, by up to 0.6 eV, and some metals' were off by as large a share or more. A small shift whose initial- and final-state parts nearly cancel can be off by a larger one. A member with unlike atoms of an element gives the sort that its note names. Unless the quantity names an element, that atom can be of another element from one member to the next, as the one that binds comes first. Outside metals each face has its own zero, its vacuum level, so a change of binding energy between faces includes that of their potentials, and spectra wouldn't show it as it stands. Members can differ in their site and coverage, and their own records have the known errors."], "members": [{"member": "bare AlN(10-10)", "note": "1s of F in WF6, bonded to W, and to Al of the surface; counted from free WF6's F bonded to W; its own record has a doubt; its sort is unchecked against measurements. Its energy was slow to settle, probably as electrons drifted into a level that the hole pulls down, so every functional's value may include some or all of that transfer.", "r²SCAN": -2.33, "HSE06": -2.45, "PBEsol": -2.33}, {"member": "bare GaN(10-10)", "note": "1s of F in WF6, bonded to W, and to Ga of the surface; the mean of 1 at -3.37 and 1 at -2.87 in r²SCAN; counted from free WF6's F bonded to W; its own record has a doubt; its sort is unchecked against measurements", "r²SCAN": -3.12, "HSE06": -3.21, "PBEsol": -3.1}], "agreement": {"margin": 0.1, "all methods": {"on_each_member's_sign": {"agree": 2, "disagree": 0}, "on_each_pair's_order": {"agree": 1, "disagree": 0}}, "HSE06 against r²SCAN": {"on_each_member's_sign": {"agree": 2, "disagree": 0}, "on_each_pair's_order": {"agree": 1, "disagree": 0}, "mean_difference": -0.105, "mean_absolute_difference_as_percent_of_the_mean_size": 3.9, "mean_absolute_difference_in_changes_between_members_as_percent_of_their_mean_size": 3.8}, "PBEsol against r²SCAN": {"on_each_member's_sign": {"agree": 2, "disagree": 0}, "on_each_pair's_order": {"agree": 1, "disagree": 0}, "mean_difference": 0.01, "mean_absolute_difference_as_percent_of_the_mean_size": 0.4, "mean_absolute_difference_in_changes_between_members_as_percent_of_their_mean_size": 2.5}}}, {"quantity": "shift from the substrate's own line, of a surface atom that the species has changed, in eV", "methods_and_checks": ["Plane-wave PAW DFT in VASP 6.6.1, as the difference of total energies with and without a core hole, corrected on a surface for the hole's periodic images. Each functional takes the same structure, which r²SCAN+rVV10 in our DFT code relaxed, mostly from a learned potential's proposal. Each element's binding energies are tied to one measured line, so the functionals' agreement on their size shows little, and it's their changes between members that test them. The runs have a frozen core, and on our test molecules r²SCAN's 2p shifts of Al, Si, P and S were on average 6 to 7% larger than all-electron PySCF's, by up to 0.6 eV, and some metals' were off by as large a share or more. A small shift whose initial- and final-state parts nearly cancel can be off by a larger one. A member with unlike atoms of an element gives the sort that its note names. Unless the quantity names an element, that atom can be of another element from one member to the next, as the one that binds comes first. Outside metals each face has its own zero, its vacuum level, so a change of binding energy between faces includes that of their potentials, and spectra wouldn't show it as it stands. Members can differ in their site and coverage, and their own records have the known errors."], "members": [{"member": "bare AlN(10-10)", "note": "2p3/2 of surface Al bonded to 3 N, and to F of the species; the mean of 2 at 0.87 and 1 at 1.71 in r²SCAN; its own record has a doubt; its sort is unchecked against measurements", "r²SCAN": 1.15, "HSE06": 1.21, "PBEsol": 1.08}, {"member": "bare GaN(10-10)", "note": "2p3/2 of surface Ga bonded to 3 N, and to F of the species; the mean of 1 at 0.52 and 1 at 1.21 in r²SCAN; its own record has a doubt; its sort is unchecked against measurements", "r²SCAN": 0.86, "HSE06": 0.95, "PBEsol": 0.78}], "agreement": {"margin": 0.1, "all methods": {"on_each_member's_sign": {"agree": 2, "disagree": 0}, "on_each_pair's_order": {"agree": 1, "disagree": 0}}, "HSE06 against r²SCAN": {"on_each_member's_sign": {"agree": 2, "disagree": 0}, "on_each_pair's_order": {"agree": 1, "disagree": 0}, "mean_difference": 0.075, "mean_absolute_difference_as_percent_of_the_mean_size": 7.5, "mean_absolute_difference_in_changes_between_members_as_percent_of_their_mean_size": 10.3}, "PBEsol against r²SCAN": {"on_each_member's_sign": {"agree": 2, "disagree": 0}, "on_each_pair's_order": {"agree": 1, "disagree": 0}, "mean_difference": -0.075, "mean_absolute_difference_as_percent_of_the_mean_size": 7.5, "mean_absolute_difference_in_changes_between_members_as_percent_of_their_mean_size": 3.4}}}]}